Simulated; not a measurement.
{"formula": "SmPd2Al3", "space_group": "P6/mmm", "property": "relaxed structure and ground state", "method": {"name": "r²SCAN", "program": "our DFT code", "in_general": "The crystal is relaxed with density functional theory in our DFT code, a plane-wave PAW code, using r²SCAN, a meta-GGA functional, with spin. DFT starts from a learned potential's guess (PET-MAD or PET-OMat) where that lies near the starting structure, and from the starting structure too where the guess goes far. A few collinear magnetic orders are tried wherever a moment survives, and the relaxation keeps the starting symmetry unless such an order lowers it. All this is at 0 K, for perfectly ordered crystals, without zero-point energy, spin–orbit coupling, a Hubbard U or long-range dispersion forces.", "caveats": ["Holding 4f in the core leaves false steps in formation energy. Beyond La's own error against measurement, our sesquioxides in plain r²SCAN are bound too weakly by 0.4 eV for each Pr, 0.25 for Nd and 0.1 for Sm, and too strongly by up to 0.1 for Tb to Er and 0.2 for Tm.", "The steps are smaller in alloys. The energy above competing phases mostly cancels these steps. A frozen 4f shell overstates the lanthanides' contraction. In our r²SCAN tests against measured cells, insulators' volumes were typically 2% too large with Pr or Nd and 1 to 2% too small with Dy to Tm, against 0.5% too large with Y, La or Lu.", "Our PAW files hold the 4f electrons of Sm in the core, as those of a trivalent ion, so its 4f moments and levels are left out unless a method treats that shell by name."]}, "notes": ["Sm is calculated as trivalent, with its 4f electrons held in the core, so their moment and levels are left out. Its PAW file is pslibrary's, regenerated by Quantum ESPRESSO 7.5's atomic code with an added f projector that was set by agreement with VASP.", "Holding 4f in the core leaves false steps in formation energy. Beyond La's own error against measurement, our sesquioxides in plain r²SCAN are bound too weakly by 0.4 eV for each Pr, 0.25 for Nd and 0.1 for Sm, and too strongly by up to 0.1 for Tb to Er and 0.2 for Tm. Gd's and Lu's, with 4f in the valence, are 0.15 and 0.2 too weak on that scale. The steps are smaller in alloys. The energy above competing phases mostly cancels these steps. A frozen 4f shell overstates the lanthanides' contraction. In our r²SCAN tests against measured cells, insulators' volumes were typically 2% too large with Pr or Nd and 1 to 2% too small with Dy to Tm, against 0.5% too large with Y, La or Lu."], "values": {"volume_Å3_per_atom": 17.79, "density_g_per_cm3": 6.91, "band_gap_eV": 0.0, "magnetic_order_without_4f_moments": "none"}, "structure": {"cell": {"a": 5.409, "c": 4.213}, "sites": [["Sm", "1a", 0, 0, 0], ["Pd", "2c", "1/3", "2/3", 0], ["Al", "3g", 0.5, 0, 0.5]], "relaxed_in": "r²SCAN", "starting_structure": "a measured one from the Crystallography Open Database", "before_relaxation": {"space_group": "P6/mmm", "cell": {"a": 5.413, "c": 4.2}, "sites": [["Sm", "1a", 0, 0, 0], ["Pd", "2c", "1/3", "2/3", 0], ["Al", "3g", 0.5, 0, 0.5]]}}, "measured": ["Measured at an unlisted temperature: a = 5.413 Å and c = 4.200 Å (Physik (Berlin) 186, 661, 1993; COD 1522065). The relaxed volume is 0.2% larger."], "notes_on_the_results": {"notes": ["Relaxed SmPd₂Al₃: space group P6/mmm, 6 atoms in the primitive cell, 17.79 Å³ per atom, 6.91 g/cm³", "Neighbours: Sm has 6 Pd at 3.12 Å and 12 Al at 3.43 Å. Pd has 6 Al at 2.62 Å, 3 Sm at 3.12 Å and 3 Pd at 3.12 Å. Al has 4 Pd at 2.62 Å, 4 Al at 2.70 Å and 4 Sm at 3.43 Å [icosahedron].", "Formation energy: −0.904 eV per atom, from rhombohedral Sm (space group R-3m), fcc Pd (space group Fm-3m, ferromagnetic in r²SCAN, unlike the real metal; the moments lower it by about 10 meV per atom) and fcc Al (space group Fm-3m).", "Magnetism: no moments. No lower state came from starting with parallel spins. Sm's 4f moment is left out, since its 4f electrons are held in the core.", "Band gap (r²SCAN): none, so it is a metal. The density of states at the Fermi level, averaged over about 0.1 eV, is 0.40 per eV per atom."]}, "run_times": {"this_calculation": ["The learned potential PET-OMat, first guess at the structure, which DFT may not use (6 atoms): 8 s on 4 vCPUs (AMD EPYC).", "Our DFT code, r²SCAN single point, 5 runs (6 atoms): from 6 s (441 k-points, spin-polarised, light settings) to 9 s (972 k-points) on 4 vCPUs (AMD EPYC), summing to 38 s.", "Our DFT code, r²SCAN relaxation (6 atoms, 441 k-points, 6 steps): 14 s on 4 vCPUs (Intel Xeon).", "Our DFT code, r²SCAN relaxation (6 atoms, 972 k-points, 4 steps): 6 s on 16 vCPUs (AMD EPYC).", "Our DFT code, r²SCAN single point with band energies (6 atoms, 640 k-points, bands at 171 k-points): 8 s on 4 vCPUs (AMD EPYC).", "Together these used 6.1 vCPU-minutes."]}}